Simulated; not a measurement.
{"formula": "Pd3BiP", "space_group": "Pnma", "property": "relaxed structure and formation energy", "method": {"name": "r²SCAN", "program": "dft", "known_error": "On compounds other than oxides and halides in our tests, it missed measured formation enthalpies by 0.06 eV per atom and volumes by 1.6% on average. Its competing phases and elements may have used any of our builds. Put on one zero, their energies agreed within 0.13 meV per atom in nine of ten, but about one magnetic run in fifty ended in another state."}, "notes": ["A learned potential took the relaxation's first steps, and DFT finished it. No distortion of lower symmetry was looked for, except any that an order of spins or orbitals brings, so the crystal may be unstable against one.", "The values with spin–orbit coupling rest on a further run, with no atom moved. All the others leave it out. In our tests on four compounds of Pb, formation energies lay 0.12 eV per atom below measured enthalpies on average without the coupling, and 0.03 below with it.", "The hull is built from a list of measured and predicted phases of these elements, in the same method. Most of those were relaxed by a learned potential and then loosely by DFT, which in a few left the potential's cell as it was.", "In our tests the cohesive energies of 22 transition metals missed by 0.4 eV per atom on average, and a compound carries its elements' errors in proportion.", "Without spin–orbit coupling, which lowers free atoms of Tl, Pb, Bi and Po, the cohesive energy is too high.", "The states at the Fermi level are averaged over about 0.1 eV.", "A label such as Pd1 counts that element's sites, in the structure's order.", "Our list of phases has no other structure of this formula, so none was compared."], "values": {"formation_energy_eV_per_atom": -0.36, "energy_above_hull_meV_per_atom": 63, "cohesive_energy_eV_per_atom": 3.95, "band_gap_eV": 0.0, "states_at_fermi_level_per_eV_per_atom": 0.45, "unenhanced_sommerfeld_coefficient_mJ_per_K2_per_mol_of_atoms": 1.07, "density_g_per_cm3": 10.6, "volume_Å3_per_atom": 17.52, "magnetic_order": "none", "formation_energy_with_spin_orbit_eV_per_atom": -0.333, "band_gap_with_spin_orbit_eV": 0.0, "states_at_fermi_level_with_spin_orbit_per_eV_per_atom": 0.47, "dimensions_of_bonding": 3, "is_polar": false, "nearest_neighbours_Å": {"Pd–P": 2.36, "Pd–Bi": 2.86}, "neighbours": {"Pd1": "2 P at 2.42 Å (104° apart), 3 Bi (1 at 2.86 and 2 at 2.99 Å) and 5 Pd (1 at 2.89, 2 at 2.93 and 2 at 2.96 Å)", "Pd2": "2 P at 2.36 and 2.42 Å (166° apart), 6 Pd (2 at 2.93, 2 at 2.96 and 2 at 3.09 Å) and 3 Bi (2 at 3.05 and 1 at 3.21 Å)", "Pd3": "3 P (1 at 2.39 and 2 at 2.49 Å), 5 Pd (2 at 2.82, 1 at 2.89 and 2 at 3.09 Å) and 2 Bi at 2.93 Å", "Bi": "8 Pd at 2.86 to 3.21 Å and 2 Bi at 3.38 Å", "P": "7 Pd at 2.36 to 2.49 Å"}, "lowest_mixture_of_other_formulas": [{"formula": "Pd3P", "space_group": "Pnma", "share_of_atoms": 0.48, "formation_energy_eV_per_atom": -0.509, "structure_is_from": "the Materials Project"}, {"formula": "PdBi", "space_group": "P6_3/mmc", "share_of_atoms": 0.4, "formation_energy_eV_per_atom": -0.298, "structure_is_from": "the Materials Project"}, {"formula": "PdP2", "space_group": "C2/c", "share_of_atoms": 0.12, "formation_energy_eV_per_atom": -0.497, "structure_is_from": "the Materials Project"}], "energy_above_that_mixture_meV_per_atom": 63}, "structure": {"cell": {"a": 8.685, "b": 3.794, "c": 10.635}, "sites": [["Pd", "4c", 0.0628, 0.25, 0.1995], ["Pd", "4c", 0.193, 0.25, 0.7754], ["Pd", "4c", 0.4062, 0.25, 0.0611], ["Bi", "4c", 0.3389, 0.25, 0.4981], ["P", "4c", 0.4529, 0.25, 0.8395]], "relaxed_in": "r²SCAN", "before_relaxation": {"source": "a calculated one from the Alexandria database", "space_group": "Pnma", "cell": {"a": 8.67, "b": 3.855, "c": 10.669}, "sites": [["Pd", "4c", 0.071, 0.25, 0.2003], ["Pd", "4c", 0.1854, 0.25, 0.7775], ["Pd", "4c", 0.4088, 0.25, 0.0636], ["Bi", "4c", 0.3382, 0.25, 0.4977], ["P", "4c", 0.4476, 0.25, 0.8406]]}}, "notes_on_the_results": {"notes": ["Through its 2 P, Pd1 shares an edge with 1 Pd, and corners with 10 Pd (Pd–P–Pd 75 to 152°). Through its 2 P, Pd2 shares corners with 12 Pd (Pd–P–Pd 75 to 133°). Through its 3 P, Pd3 shares edges with 3 Pd, and corners with 12 Pd (Pd–P–Pd 78 to 152°). That count leaves out Bi.", "The formation energy is relative to fcc Pd (ferromagnetic in r²SCAN, unlike the real metal; the moments lower that metal by about 10 meV per Pd atom), rhombohedral Bi and black P (measured enthalpies usually start from red P or else from white P, which lies higher).", "No lower state came from starting with parallel spins."]}, "run_times": {"relaxation_and_ground_state": ["The learned potential PET-MAD, first guess at the structure, which DFT may not use (20 atoms): 16 s on 4 vCPUs (AMD EPYC).", "r²SCAN single point, 2 runs (20 atoms): 18 s (36 k-points, spin-polarised) and 33 s (96 k-points, light settings) on 4 vCPUs.", "r²SCAN single point, 3 runs (20 atoms): from 12 s (96 k-points, spin-polarised, light settings) to 27 s (264 k-points) on 16 vCPUs, summing to 64 s.", "r²SCAN relaxation (20 atoms, 120 k-points, 6 steps): 29 s on 16 vCPUs (Intel Xeon).", "r²SCAN single point with band energies (20 atoms, 144 k-points, bands at 137 k-points): 66 s on 16 vCPUs (Intel Xeon).", "r²SCAN single point with density of states (20 atoms, 72 k-points, 576-point k-mesh for the density of states): 29 s on 16 vCPUs (AMD EPYC).", "r²SCAN+SOC single point with density of states (20 atoms, 72 k-points, 576-point k-mesh for the density of states): 1.8 min on 16 vCPUs (Intel Xeon).", "Together these used 83 vCPU-minutes."]}}